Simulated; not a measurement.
{"formula": "Al2SiO5", "space_group": "Pnnm", "property": "surface energy and band edges", "of": {"face": "(1 0 1)", "termination": "O, with O at 0.20 Å and AlSi at 1.02 Å beneath it as cut"}, "method": {"name": "r²SCAN on a slab, with HSE06 for the band edges that are marked so", "program": "dft", "known_error": "In our tests on ten faces, ionisation energies were on average 0.4 eV off in HSE06 and 0.8 in r²SCAN, and up to 1.1 and 1.7 too low (MgO), and seven faces' affinities 0.3 and 0.4 eV off on average, and up to 0.9 and 1.2; the surface energy is untested."}, "notes": ["The band edges are the crystal's own, and leave out the face's states in the gap.", "The cut breaks 10.6 Al–O (1.82 to 1.89 Å) bonds per nm², for the two new faces together.", "The slab is bare and stoichiometric. A learned potential (PET-OMat) chose its cut and starting positions, from which r²SCAN relaxed it, with its middle held. A reconstruction may have been missed.", "The remaining notes are on the crystal's structure and ground state.", "The gap in r²SCAN is typically 20 to 30% too narrow, by our tests."], "values": {"surface_energy_J_per_m2": 1.27, "ionisation_energy_eV": 8.05, "electron_affinity_eV": 2.38, "ionisation_energy_hse06_eV": 8.91, "electron_affinity_hse06_eV": 2.08, "gap_at_face_eV": 5.01, "filled_surface_states_above_valence_top_eV": 0.22, "empty_surface_states_below_conduction_bottom_eV": 0.44, "tensile_surface_stress_averaged_over_directions_N_per_m": 0.1, "outer_atoms_move_out_from_slab_middle_A": {"O": 0.07}}, "structure": {"cell": {"a": 7.791, "b": 7.897, "c": 5.558}, "sites": [["Al", "4e", 0, 0, 0.2418], ["Al", "4g", 0.1297, 0.3612, 0], ["Si", "4g", 0.2462, 0.7484, 0], ["O", "4g", 0.0773, 0.1371, 0], ["O", "4g", 0.1029, 0.5999, 0], ["O", "4g", 0.4247, 0.6376, 0], ["O", "8h", 0.2298, 0.8666, 0.2396]], "relaxed_in": "r²SCAN", "starting_structure": "a measured one from the Crystallography Open Database", "slab": {"atoms": 160, "thickness_A": 22.6, "surface_cell": {"a": 7.9, "b": 9.57, "gamma": 90.0}}}, "ground_state": {"method": "r²SCAN", "program": "dft", "energy_above_hull_meV_per_atom": 0, "magnetic_order": "none"}, "run_times": {"this_property": ["The learned potential PET-OMat, first guess at the structure, which DFT may not use (32 atoms): 13 s on 4 vCPUs (AMD EPYC).", "The learned potential PET-OMat, screening and relaxations of candidate slabs, 3 runs (at most 128 atoms): from 3.0 min (1 face) to 12 min (12 faces) on 16 vCPUs (AMD EPYC), summing to 19 min.", "r²SCAN relaxation in a fixed cell, 6 runs (cell with vacuum): from 19 s (64 atoms, 9 k-points, 6 steps) to 66 s (160 atoms, 6 k-points, 5 steps) on 16 vCPUs (AMD EPYC), summing to 3.6 min.", "r²SCAN single point, 8 runs (cell with vacuum): from 14 s (64 atoms, 6 k-points) to 54 s (160 atoms, 9 k-points) on 16 vCPUs, summing to 3.9 min.", "r²SCAN single point, 4 runs: from 9 s (32 atoms, 54 k-points) to 31 s (64 atoms, 6 k-points, cell with vacuum) on 4 vCPUs (AMD EPYC), summing to 61 s.", "r²SCAN single point with band energies, 3 runs (cell with vacuum): from 56 s (96 atoms, 8 k-points, bands at 18 k-points) to 1.8 min (160 atoms, 9 k-points, bands at 14 k-points) on 16 vCPUs, summing to 4.3 min.", "r²SCAN single point with band energies, 2 runs (32 atoms, bands at 1 k-point): 8 s (16 k-points) and 9 s (36 k-points) on 4 vCPUs (AMD EPYC).", "HSE06 single point (32 atoms, 16 k-points): 16 s on 16 vCPUs (AMD EPYC).", "HSE06 single point, 3 runs (cell with vacuum): from 10 min (64 atoms, 6 k-points) to 79 min (96 atoms, 4 k-points) on 16 vCPUs (AMD EPYC), summing to 1.8 h.", "Together these used 37 vCPU-hours.", "These runs were for 3 cuts of its faces together."]}}